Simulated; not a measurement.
{"formula": "La5InAl5", "space_group": "P-6m2", "property": "electric field gradients and quadrupole couplings", "method": {"name": "r²SCAN", "program": "dft", "known_error": "In our tests on 74 crystals, 83 quadrupole couplings of various elements lay typically 10% from the measured ones, and within 25% four times in five, though small ones can be far off."}, "notes": ["The gradients are for atoms at rest. Vzz is the tensor's principal value of largest size. A coupling is the size of eQVzz/h, for the isotope's tabulated quadrupole moment Q (Stone, IAEA, INDC(NDS)-0833, 2021). A site's number counts its element's sites in the structure's order.", "Spin–orbit coupling is left out, which can move the gradients at and beside In. In our tests it moved some heavy elements' by next to nothing, and Bi's in Bi₂Se₃ by over half.", "At La1, La2, La3 and In, a coarser mesh of k-points may change the gradient by up to a quarter, or by 0.04 × 10²¹ V/m² where it is small."], "values": {"sites": {"La1": {"Vzz_1e21_V_per_m2": -9.41, "asymmetry": 0.0, "isotope": "139La", "quadrupole_coupling_size_MHz": 46.9, "highest_NQR_line_MHz": 10.0}, "La2": {"Vzz_1e21_V_per_m2": -4.37, "asymmetry": 0.0, "isotope": "139La", "quadrupole_coupling_size_MHz": 21.8, "highest_NQR_line_MHz": 4.67}, "La3": {"Vzz_1e21_V_per_m2": -6.63, "asymmetry": 0.0, "isotope": "139La", "quadrupole_coupling_size_MHz": 33.0, "highest_NQR_line_MHz": 7.08}, "In": {"Vzz_1e21_V_per_m2": 3.22, "asymmetry": 0.0, "isotope": "115In", "quadrupole_coupling_size_MHz": 60.2, "highest_NQR_line_MHz": 10.0}, "Al1": {"Vzz_1e21_V_per_m2": 0.88, "asymmetry": 0.0, "Vzz_axis": "along c", "isotope": "27Al", "quadrupole_coupling_size_MHz": 3.13, "highest_NQR_line_MHz": 0.938}, "Al2": {"Vzz_1e21_V_per_m2": 1.06, "asymmetry": 0.58, "Vzz_axis": "at right angles to c", "isotope": "27Al", "quadrupole_coupling_size_MHz": 3.76, "highest_NQR_line_MHz": 1.07}}}, "structure": {"cell": {"a": 5.662, "c": 10.54}, "sites": [["La", "1a", 0, 0, 0], ["La", "2h", "1/3", "2/3", 0.3217], ["La", "2i", "2/3", "1/3", 0.2054], ["In", "1c", "1/3", "2/3", 0], ["Al", "2g", 0, 0, 0.2956], ["Al", "3k", 0.8277, 0.1723, 0.5]], "relaxed_in": "r²SCAN", "starting_structure": "a guess, made by putting other elements into another crystal's structure, and relaxing or resizing it with learned potentials"}, "ground_state": {"method": "r²SCAN", "program": "dft", "energy_above_hull_meV_per_atom": 0, "magnetic_order": "none"}, "notes_on_the_results": {"notes": ["By Löwdin's projections, Al1's p orbital along the axis of Vzz holds 0.71 electrons, and the two across it 0.77 each on average; Al2's p orbital along the axis of Vzz holds 0.66 electrons, and the two across it 0.78 each on average. These counts move charge from anions to cations, so they compare only between sites with like neighbours, and to about 0.03 electron. In our tests an imbalance of under 0.2 electron followed the gradient poorly."]}, "run_times": {"this_property": ["r²SCAN single point with electric field gradients, 2 runs (11 atoms): 26 s (405 k-points) and 42 s (726 k-points) on 4 vCPUs (AMD EPYC).", "r²SCAN single point (11 atoms, 405 k-points): 35 s on 4 vCPUs (AMD EPYC).", "Together these used 6.9 vCPU-minutes."]}}